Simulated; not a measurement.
{"formula": "V3RhIr2", "space_group": "P4/mmm", "property": "Bader charges", "method": {"name": "r²SCAN, with Bader's analysis of the density", "program": "our DFT code", "known_error": "In our tests on over 100 crystals, our DFT code's and VASP's mean charges of an element differed by 0.01 e in the median, and by about 0.3 e at most, in perchlorates, where our DFT code's match a calculation with all the electrons."}, "notes": ["A Bader charge is not an oxidation state: in a salt it's usually smaller, and in an alloy it also counts how the atoms share the space.", "Our own script averages the atoms' charges, and gives any maximum of the density on a bond between two like atoms of a non-metal or metalloid to those atoms.", "Electrons between the atoms, as in an electride, count as an atom's unless the density has a maximum there.", "The values leave out spin–orbit coupling."], "caution": "The crystal's structure or ground state is in some doubt; see the notes after the results.", "structure": {"cell": {"a": 2.752, "c": 10.831}, "sites": [["V", "1a", 0, 0, 0], ["V", "2g", 0, 0, 0.3331], ["Rh", "1d", 0.5, 0.5, 0.5], ["Ir", "2h", 0.5, 0.5, 0.1693]], "relaxed_in": "r²SCAN", "starting_structure": "a calculated one from the Alexandria database"}, "values": {"mean_charges_e": {"V": 1.16, "Rh": -1.05, "Ir": -1.22}, "mean_basin_volumes_Å3": {"V": 9.3, "Rh": 17.3, "Ir": 18.3}}, "ground_state": {"method": "r²SCAN", "program": "our DFT code", "energy_above_hull_meV_per_atom": 49, "magnetic_order": "ferromagnetic", "kind_of_order_is_decided_in_this_method": false}, "notes_on_the_results": {"notes": ["The remaining notes are on the crystal's structure and ground state.", "The magnetic order is undecided, since the lowest states are too close to rank with confidence. DFT often gives a metal weak moments that the real one lacks, so this one's may not be real."]}, "run_times": {"this_property": ["Our DFT code, r²SCAN single point with Bader charges (6 atoms, 1,296 k-points, spin-polarised): 44 s on 4 vCPUs (AMD EPYC)."]}}